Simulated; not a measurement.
{"title": "On FeF₃(01-12) at its fivefold site, one Fe atom takes 1 hfac in exchange for the surface's halide", "sort": "ligand exchange", "process": "A model of a step in thermal atomic layer etching. Materials and reagents are varied systematically, so this pair needn't be a known or workable etch.", "surface": "FeF₃(01-12) at its fivefold site. The reacting atom is one of the top Fe atoms, chosen for its low coordination. It starts with 5 F as neighbours, of which no F is terminal.", "notation": "Each energy is that of its equation's right side less the left, so it's negative where energy is released. What isn't in square brackets is a gas. hfac is hexafluoroacetylacetonate.", "series": [{"series": "On fluorides and fluorinated surfaces, a metal atom takes 1 hfac in exchange for the surface's halide", "what_changes": "the surface", "here": "FeF₃(01-12) at its fivefold site"}, {"series": "On the fivefold site of the (01-12) face of a trifluoride of corner-sharing octahedra, a metal atom takes 1 hfac in exchange for the surface's halide", "what_changes": "the compound", "here": "FeF₃"}, {"series": "On FeF₃(01-12) at its fivefold site, one Fe atom takes 1 of an anionic ligand in exchange for the surface's halide", "what_changes": "the ligand", "here": "hfac"}, {"series": "On FeF₃(01-12) at its fivefold site, one Fe atom takes one hfac after another", "what_changes": "their number", "here": 1}], "method": {"slab": "The slab was cut from the crystal, at r²SCAN+rVV10's lattice, as a stoichiometric and nonpolar one whose ending the learned potential PET-MAD chose. Both its sides were relaxed in r²SCAN+rVV10 before its lowest atoms were held. Its ions start in high spin, in an antiferromagnetic order. The searches for lower electronic states keep that order, and no Hubbard U is used. For this record DFT relaxed all but the 35 held atoms of the slab's 120 (Fe₃₀F₉₀), in a periodic cell of 11.30 by 11.76 Å at 87° (1.33 nm²) that is 30 Å high.", "dft": "Plane-wave PAW DFT in our DFT code, with a cutoff of 570 eV (around which the plane waves fade out), the Γ point alone, Gaussian smearing of 0.02 eV and a dipole correction. Each gas is one molecule in a box, at the same cutoff. Structures were converged on r²SCAN+rVV10's own forces, to 0.03 eV/Å unless a doubt says otherwise, by our optimiser, in which a learned potential only chooses the next point. Each energy is then a single point with a search for lower electronic states, magnetic ones included. The values in HSE06-D3(BJ), rev-vdW-DF2, RPBE and ωB97M-V are such single points on r²SCAN+rVV10's structures, and not those methods' own minima or saddles. RPBE has no dispersion term, so can put a state that dispersion binds, as it does a large adsorbed molecule, far too high.", "search": "Each changed surface was searched with the potential PET-MAD-S 1.6, learned from r²SCAN without spin, with D3(BJ) added, in 144 to 480 relaxations from random starts, short hot dynamics, ligands placed anew and hops of anions. That potential was shown Ga in place of Fe. The lowest forms were then annealed and ranked again by a second learned potential, for further starts. Only forms in which every ligand is whole and bonded to the reacting atom, and no other metal atom has moved by over 1.6 Å, were counted. Those counts include a deeper search, from new starts and with more moves of anions, for the surface without its Fe atom and 3 F. For the surface without its Fe atom and 3 F, with its other metal atoms free to change sites, DFT also relaxed a form that was found from another start. The vacancy was also searched without the limit on moves. Molecules' shapes and spins were searched with the learned potential OrbMol-v2. DFT relaxed the lowest one or few of each, and its own lowest is given. A lower form may exist.", "crystal": "The bulk crystal is FeF₃ in the space group R-3c, relaxed in r²SCAN+rVV10, with a 5×5×5 mesh of k-points. It starts as an antiferromagnet, and its largest moment in μB ends at 4.3 in HSE06-D3(BJ), 4.0 in RPBE, 4.0 in rev-vdW-DF2, 4.2 in r²SCAN+rVV10 and 4.3 in ωB97M-V."}, "known_errors": ["This sort missed our check against the temperatures at which chlorosilanes and TiCl₄ begin to etch fluoride powders, which tests only an order. Over 17 cases, the energy of an atom's whole removal from one flat face in r²SCAN+rVV10 put 28 of 38 like pairs (74%) in the measured order, where the mark was 75% and chance gives 50%. Those cases rest on seven slabs, and no other ligand or sort of surface was tested.", "A search with twice the effort and another seed led DFT to a form of one of the changed surfaces over 0.1 eV lower in 11 of 46 repeated cases (by up to 1.33 eV). Those repeats were made without any deeper search. On halides, slabs with 1.5 to 2.1 times the atoms changed 12 cases' energies by 0.076 eV on average (2.1% of their mean size), and by at most 0.22. VASP, on the same structures and where it found the same total moments, changed 26 cases' energies by 0.035 eV on average (1.3% of their mean size), and by at most 0.18. A finer k-mesh changed 24 cases' energies by 0.007 eV on average (0.2% of their mean size), and by at most 0.08.", "With two or more ligands on the atom, one search alone can miss a far lower form. ", "Molecules and crystals passed our check of the changes between like cases, against measured or tabulated enthalpies, which include the vibrations that these energies lack. r²SCAN+rVV10's mean errors, with their shares of the enthalpies' mean size, were 0.17 eV (5%) for 19 sublimations of halides, 0.10 eV (9%) for 13 gaseous dimers and adducts, 0.31 eV (33%) for 9 gas reactions that each exchange two to four F for Cl (half of it from InF₃ alone) and 0.33 eV (35%) for 4 reactions that form gaseous acetylacetonates. In the first two groups its values mostly lie above the enthalpies. On r²SCAN+rVV10's structures the four shares were 4, 8, 50 and 52% in HSE06-D3(BJ); 11, 10, 39 and 46% in rev-vdW-DF2; 43, 42, 41 and 53% in RPBE; 4, 5, 35 and 24% in ωB97M-V.", "Energies are electronic ones, extrapolated to no smearing, with no zero-point, thermal or entropy terms and no spin–orbit coupling. They hold for this slab and coverage, and the slab's size wasn't varied for this case.", "These are differences between minima. No barrier was calculated, nor any decomposition of the ligands, and each gas is the one written molecule, though some would condense or form larger ones."], "values": [{"quantity": "energy to take up the last ligand from its acid", "definition": "[the starting surface] + Hhfac → [the surface with 1 hfac on its Fe atom and 1 F fewer] + HF", "eV": {"r²SCAN+rVV10": -0.93, "HSE06-D3(BJ)": -0.44, "rev-vdW-DF2": -0.51, "RPBE": 0.76, "ωB97M-V": -0.9}, "agreement": "The 4 methods with dispersion agree on the sign, and span 0.49 eV, or 53% of r²SCAN+rVV10's value. RPBE, without dispersion, has the opposite sign to r²SCAN+rVV10."}, {"quantity": "energy for the atom to leave with its ligands", "definition": "[the surface with 1 hfac on its Fe atom and 1 F fewer] → [the surface without its Fe atom and 3 F] + FeF₂(hfac)", "eV": {"r²SCAN+rVV10": 4.98, "HSE06-D3(BJ)": 3.99, "rev-vdW-DF2": 3.7, "RPBE": 1.26, "ωB97M-V": 4.95}, "agreement": "The 4 methods with dispersion agree on the sign, and span 1.28 eV, or 26% of r²SCAN+rVV10's value. RPBE, without dispersion, has the same sign as r²SCAN+rVV10."}, {"quantity": "energy for the atom to leave as its plain halide", "definition": "[the starting surface] → [the surface without its Fe atom and 3 F] + FeF₃", "eV": {"r²SCAN+rVV10": 4.95, "HSE06-D3(BJ)": 4.42, "rev-vdW-DF2": 3.95, "RPBE": 2.6, "ωB97M-V": 4.93}, "agreement": "The 4 methods with dispersion agree on the sign, and span 1.00 eV, or 20% of r²SCAN+rVV10's value. RPBE, without dispersion, has the same sign as r²SCAN+rVV10."}, {"quantity": "energy of the whole removal from this site", "definition": "[the starting surface] + Hhfac → [the surface without its Fe atom and 3 F] + FeF₂(hfac) + HF", "eV": {"r²SCAN+rVV10": 4.05, "HSE06-D3(BJ)": 3.55, "rev-vdW-DF2": 3.19, "RPBE": 2.02, "ωB97M-V": 4.05}, "agreement": "The 4 methods with dispersion agree on the sign, and span 0.86 eV, or 21% of r²SCAN+rVV10's value. RPBE, without dispersion, has the same sign as r²SCAN+rVV10."}, {"quantity": "energy of the vacancy's healing", "definition": "[the surface without its Fe atom and 3 F] → [the surface without its Fe atom and 3 F, with its other metal atoms free to change sites]", "eV": {"r²SCAN+rVV10": -0.5, "HSE06-D3(BJ)": -0.43, "rev-vdW-DF2": -0.14, "RPBE": -0.06, "ωB97M-V": -0.69}, "agreement": "The 4 methods with dispersion agree on the sign, and span 0.55 eV, or 110% of r²SCAN+rVV10's value. RPBE, without dispersion, has the same sign as r²SCAN+rVV10."}, {"quantity": "energy of the whole removal from the bulk crystal", "definition": "[one Fe atom's share of the bulk crystal] + Hhfac → FeF₂(hfac) + HF", "eV": {"r²SCAN+rVV10": 2.12, "HSE06-D3(BJ)": 1.78, "rev-vdW-DF2": 1.54, "RPBE": 0.72, "ωB97M-V": 2.1}, "agreement": "The 4 methods with dispersion agree on the sign, and span 0.58 eV, or 27% of r²SCAN+rVV10's value. RPBE, without dispersion, has the same sign as r²SCAN+rVV10."}], "notes": ["The energies of leaving and removal are to the vacancy at the atom's own site. Adding the energy of healing gives them once its neighbours have moved.", "HSE06-D3(BJ)'s values are less sure, since the program warned of the starting surface, the surface with 1 hfac on its Fe atom and 1 F fewer, the surface without its Fe atom and 3 F and the surface without its Fe atom and 3 F, with its other metal atoms free to change sites (dispersion reference change).", "D3's coefficients for Fe switch near these structures, by a step of about 0.10 eV for each such atom, so HSE06-D3(BJ)'s values, and any that build on them, are less sure."], "states": {"about": "All of these are r²SCAN+rVV10's, unless a key names another method. An atom's number is its place in the cell, and a bonded neighbour is any atom within about 1.3 times the sum of the covalent radii. Atoms' moments are Hirshfeld's. A slab's gap and edges are those of the whole thin slab at its k-points, surface states and underside included, so they aren't the material's own. Where a molecule has no bound empty level, its LUMO is a state of its box. The dipole is the whole cell's, and is positive where its positive end is on top. Numbers differ from state to state. Positions are those of the reacting atom, its ligands and their bonded neighbours, or of the atoms around a vacancy, with the vacuum along +z.", "each": [{"state": "the starting surface", "formula": "Fe₃₀F₉₀", "bonded_neighbours_Å": {"Fe23": "F95 1.85, F96 1.88, F100 1.89, F94 1.89, F97 1.89"}, "bonds_that_tie_it_to_the_surface_Å": {"Fe23": [1.85, 1.88, 1.89, 1.89, 1.89]}, "bader_charges_e": {"Fe23": 2.07}, "moments_muB": {"cell": 0.0, "Fe23": -4.18, "sizes on the other Fe": "4.14 to 4.19"}, "gap_eV": {"r²SCAN+rVV10": 2.09, "HSE06-D3(BJ)": 4.4}, "band_edges_from_the_vacuum_eV": {"r²SCAN+rVV10": {"highest_filled": -9.23, "lowest_empty": -7.14}, "HSE06-D3(BJ)": {"highest_filled": -10.86, "lowest_empty": -6.45}}, "dipole_e_Å": 0.0, "positions_Å": "Fe23 5.42 10.26 14.96; F94 7.09 11.12 14.83; F95 4.79 10.45 13.23; F96 3.95 9.32 15.68; F97 6.34 8.61 14.84; F100 4.75 11.85 15.72"}, {"state": "the surface with 1 hfac on its Fe atom and 1 F fewer", "formula": "Fe₃₀C₅HO₂F₉₅", "other_starts_relaxed_by_dft_lie_higher_by_eV": [0.0, 0.01, 0.18], "bonded_neighbours_Å": {"Fe23": "F96 1.91, F95 1.92, F99 1.92, F94 1.93, F93 1.95, O120 1.98"}, "bonds_that_tie_it_to_the_surface_Å": {"Fe23": [1.91, 1.92, 1.92, 1.93, 1.95]}, "ligands'_bonds_to_metal_atoms_Å": ["hfac: O120–Fe23 1.98, O132–Fe13 1.90"], "rise_from_its_starting_place_Å": 0.18, "bader_charges_e": {"Fe23": 2.08, "O120": -1.18, "O132": -1.19, "sum over the ligands": -0.54}, "moments_muB": {"cell": 0.0, "Fe23": -4.15, "sizes on the other Fe": "4.14 to 4.19"}, "gap_eV": {"r²SCAN+rVV10": 1.71, "HSE06-D3(BJ)": 2.9}, "band_edges_from_the_vacuum_eV": {"r²SCAN+rVV10": {"highest_filled": -8.03, "lowest_empty": -6.32}, "HSE06-D3(BJ)": {"highest_filled": -8.58, "lowest_empty": -5.68}}, "dipole_e_Å": 0.64, "positions_Å": "Fe13 8.92 11.43 15.28; Fe23 5.52 10.22 15.14; F93 7.13 11.20 14.64; F94 4.90 10.38 13.32; F95 3.90 9.30 15.62; F96 6.40 8.57 14.77; F99 4.68 11.89 15.58; O120 6.13 10.21 17.02; C121 5.78 10.95 17.97; C122 4.47 10.58 18.70; F123 4.23 9.28 18.61; F124 3.46 11.25 18.14; F125 4.53 10.92 19.99; C126 6.43 12.13 18.38; C127 7.62 12.55 17.82; C128 8.19 13.92 18.26; F129 7.28 14.72 18.78; F130 9.19 13.75 19.12; F131 8.73 14.56 17.17; O132 8.37 11.91 17.03; H133 5.96 12.74 19.13"}, {"state": "Hhfac", "formula": "C₅H₂O₂F₆", "bonded_neighbours_Å": {"H1": "O14 1.01"}, "bader_charges_e": {"H1": 0.65, "O14": -1.16}}, {"state": "HF", "formula": "HF", "bonded_neighbours_Å": {"H1": "F2 0.92"}, "bader_charges_e": {"H1": 0.72, "F2": -0.72}}, {"state": "the surface without its Fe atom and 3 F", "formula": "Fe₂₉F₈₇", "other_starts_relaxed_by_dft_lie_higher_by_eV": [0.0, 0.13, 0.16, 0.16], "bonded_neighbours_Å": {"F93": "Fe22 1.80", "F97": "Fe26 1.75", "F92": "Fe13 1.75", "Fe26": "F97 1.75, F104 1.88, F95 1.89, F103 1.94, F96 1.98", "Fe28": "F94 1.75, F68 1.89, F101 1.91, F85 1.93, F106 1.97", "Fe27": "F110 1.76, F100 1.96, F75 1.97, F60 2.00, F111 2.03, F71 2.11", "F94": "Fe28 1.75", "Fe13": "F92 1.75, F109 1.89, F67 1.93, F69 1.94, F77 1.96"}, "moments_muB": {"cell": 5.0, "sizes on the other Fe": "4.14 to 4.19"}, "gap_eV": {"r²SCAN+rVV10": 1.49, "HSE06-D3(BJ)": 3.69}, "dipole_e_Å": 0.44, "positions_Å": "Fe13 -2.15 11.47 15.41; Fe26 4.67 13.78 15.15; Fe27 6.14 6.64 15.28; Fe28 1.92 9.15 15.30; F92 -3.23 11.82 16.74; F93 4.73 10.49 13.12; F94 2.22 9.64 16.95; F97 4.28 12.87 16.60"}, {"state": "FeF₂(hfac)", "formula": "FeC₅HO₂F₈", "other_starts_relaxed_by_dft_lie_higher_by_eV": [0.0, 0.0], "bonded_neighbours_Å": {"Fe1": "F3 1.76, F2 1.76, O4 1.95, O16 1.95"}, "bader_charges_e": {"Fe1": 1.91, "F2": -0.65, "F3": -0.65, "O4": -1.18, "O16": -1.18}, "moments_muB": {"molecule": 5.0, "Fe1": 4.11, "F2": 0.28, "F3": 0.28, "O4": 0.13}, "homo_lumo_gap_eV": {"r²SCAN+rVV10": 2.47, "HSE06-D3(BJ)": 3.78}, "positions_Å": "Fe1 9.14 9.49 7.57; F2 10.88 9.20 7.58; F3 8.30 9.75 6.04; O4 8.67 10.87 8.86; C5 8.04 10.71 9.94; C6 7.87 12.01 10.74; F7 7.21 11.82 11.88; F8 7.18 12.90 10.00; F9 9.06 12.53 11.02; C10 7.52 9.52 10.45; C11 7.65 8.32 9.75; C12 7.05 7.04 10.34; F13 6.47 7.25 11.52; F14 8.01 6.12 10.50; F15 6.13 6.55 9.50; O16 8.23 8.14 8.64; H17 7.00 9.53 11.39"}, {"state": "FeF₃", "formula": "FeF₃", "other_starts_relaxed_by_dft_lie_higher_by_eV": [0.0], "bonded_neighbours_Å": {"Fe1": "F3 1.75, F4 1.75, F2 1.75"}, "bader_charges_e": {"Fe1": 1.92, "F4": -0.64}, "moments_muB": {"molecule": 5.0, "Fe1": 4.18, "F2": 0.27, "F3": 0.27, "F4": 0.27}}, {"state": "the surface without its Fe atom and 3 F, with its other metal atoms free to change sites", "formula": "Fe₂₉F₈₇", "other_starts_relaxed_by_dft_lie_higher_by_eV": [0.14, 0.26, 0.28, 0.29, 0.33, 0.39], "bonded_neighbours_Å": {"F93": "Fe28 1.97, Fe22 1.99", "Fe28": "F111 1.76, F85 1.95, F93 1.97, F94 2.02, F101 2.07, F108 2.11", "F94": "Fe27 1.92, Fe28 2.02", "F97": "Fe26 1.85, Fe29 2.14", "Fe26": "F104 1.85, F97 1.85, F96 1.92, F103 1.92, F95 1.93", "Fe27": "F110 1.91, F100 1.92, F94 1.92, F109 1.92, F75 1.97, F71 2.01", "Fe13": "F92 1.76, F66 1.95, F69 1.98, F67 2.00, F77 2.06, F68 2.13", "F92": "Fe13 1.76"}, "moments_muB": {"cell": 5.0, "sizes on the other Fe": "4.14 to 4.22"}, "gap_eV": {"r²SCAN+rVV10": 1.76, "HSE06-D3(BJ)": 3.96}, "dipole_e_Å": 0.37}]}, "run_times": ["r²SCAN+rVV10 relaxation in our DFT code, with the learned potential PET-MAD choosing the steps, 17 runs (116 to 133 atoms): 211 to 639 s each on 16 vCPUs (AMD EPYC, Intel Xeon).", "r²SCAN+rVV10 single point in our DFT code, with a search for lower electronic states, 17 runs (116 to 133 atoms): 109 to 332 s each on 16 vCPUs (AMD EPYC, AMD EPYC 9755, Intel Xeon, Intel Xeon 6975P-C).", "search for low forms with the learned potential PET-MAD and D3(BJ), 5 runs (116 to 133 atoms): 1,897 to 3,739 s each on 16 vCPUs (AMD EPYC).", "search for low forms with the learned potential PET-MAD and D3(BJ) (120 atoms): 2,115 s on 32 vCPUs (AMD EPYC).", "rev-vdW-DF2 single point in our DFT code, with a search for lower electronic states, 4 runs (116 to 133 atoms): 68 to 404 s each on 16 vCPUs (AMD EPYC, Intel Xeon).", "RPBE single point in our DFT code, with a search for lower electronic states, 4 runs (116 to 133 atoms): 71 to 264 s each on 16 vCPUs (AMD EPYC, Intel Xeon).", "HSE06-D3(BJ) single point in our DFT code, with a search for lower electronic states, 2 runs (116 to 120 atoms): 20 to 29 s each on one H200.", "ωB97M-V single point in our DFT code, with a search for lower electronic states, 2 runs (116 to 120 atoms): 37 to 46 s each on one H200.", "anneals by molecular dynamics, and relaxations with a learned potential, and not DFT, 3 runs (116 to 133 atoms): 82 to 143 s each on one shared H100.", "HSE06-D3(BJ) single point in our DFT code, with a search for lower electronic states (133 atoms): 560 s on 16 vCPUs (Intel Xeon).", "ωB97M-V single point in our DFT code, with a search for lower electronic states (133 atoms): 1,654 s on 16 vCPUs (AMD EPYC).", "search for a molecule's low forms with the learned potential OrbMol-v2, 4 runs (2 to 17 atoms): 16 to 382 s each on 8 vCPUs (AMD EPYC).", "r²SCAN+rVV10 relaxation of a molecule in our DFT code, with the learned potential OrbMol-v2 choosing the steps, 7 runs (2 to 17 atoms): 12 to 911 s each on 16 vCPUs (AMD EPYC, Intel Xeon).", "r²SCAN+rVV10 single point of a molecule in our DFT code, with a search for lower electronic states, 4 runs (15 to 17 atoms): 29 to 189 s each on 16 vCPUs (AMD EPYC, Intel Xeon).", "rev-vdW-DF2 single point of a molecule in our DFT code, with a search for lower electronic states, 2 runs (15 to 17 atoms): 20 to 154 s each on 16 vCPUs (AMD EPYC, Intel Xeon).", "RPBE single point of a molecule in our DFT code, with a search for lower electronic states, 2 runs (15 to 17 atoms): 13 to 46 s each on 16 vCPUs (AMD EPYC).", "HSE06-D3(BJ) single point of a molecule in our DFT code, with a search for lower electronic states, 2 runs (4 to 15 atoms): 14 to 19 s each on one H200.", "ωB97M-V single point of a molecule in our DFT code, with a search for lower electronic states, 2 runs (4 to 15 atoms): 18 to 22 s each on one H200.", "r²SCAN+rVV10 single point of a molecule in our DFT code, with a search for lower electronic states, 3 runs (2 to 4 atoms): 32 to 60 s each on 8 vCPUs (AMD EPYC).", "rev-vdW-DF2 single point of a molecule in our DFT code, with a search for lower electronic states, 2 runs (2 to 4 atoms): 18 to 31 s each on 8 vCPUs (AMD EPYC).", "RPBE single point of a molecule in our DFT code, with a search for lower electronic states, 2 runs (2 to 4 atoms): 9 to 19 s each on 8 vCPUs (AMD EPYC).", "HSE06-D3(BJ) single point of a molecule in our DFT code, with a search for lower electronic states (2 atoms): 19 s on 8 vCPUs (AMD EPYC).", "ωB97M-V single point of a molecule in our DFT code, with a search for lower electronic states (2 atoms): 66 s on 8 vCPUs (AMD EPYC).", "HSE06-D3(BJ) single point of a molecule in our DFT code, with a search for lower electronic states (17 atoms): 247 s on 16 vCPUs (AMD EPYC 9755).", "ωB97M-V single point of a molecule in our DFT code, with a search for lower electronic states (17 atoms): 950 s on 16 vCPUs (Intel Xeon).", "HSE06-D3(BJ) single point in our DFT code, with a search for lower electronic states (116 atoms): 18 s on one H100.", "ωB97M-V single point in our DFT code, with a search for lower electronic states (116 atoms): 36 s on one H100.", "r²SCAN+rVV10 single point of the bulk crystal in our DFT code, with a search for lower electronic states (8 atoms): 15 s on 16 vCPUs (AMD EPYC).", "rev-vdW-DF2 single point of the bulk crystal in our DFT code, with a search for lower electronic states (8 atoms): 7 s on 16 vCPUs (AMD EPYC).", "RPBE single point of the bulk crystal in our DFT code, with a search for lower electronic states (8 atoms): 6 s on 16 vCPUs (AMD EPYC).", "HSE06-D3(BJ) single point of the bulk crystal in our DFT code, with a search for lower electronic states (8 atoms): 17 s on one H200.", "ωB97M-V single point of the bulk crystal in our DFT code, with a search for lower electronic states (8 atoms): 22 s on one H200."]}